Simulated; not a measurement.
{"formula": "Rb4YPu3O12", "space_group": "I4/mmm", "property": "relaxed structure and formation energy", "method": {"name": "r²SCAN", "program": "dft", "known_error": "On compounds of Pa to Cm in our tests, with or without rVV10, it missed over 50 measured formation enthalpies by 0.07 to 0.08 eV per atom and 147 volumes by 2.2% on average."}, "notes": ["A learned potential took the relaxation's first steps, and DFT finished it. No distortion of lower symmetry was looked for, except any that an order of spins or orbitals brings, so the crystal may be unstable against one.", "The values with spin–orbit coupling rest on a further run, with no atom moved and the spins started along c. All the others leave it out. With Pa to Cm we haven't tested the coupling's effect on the formation energy against measurement, and it can differ much between functionals and between programs.", "The hull is built from a list of measured and predicted phases of these elements, in the same method. Most of those were relaxed by a learned potential and then loosely by DFT, which in a few left the potential's cell as it was.", "In our tests the cohesive energies of 22 transition metals missed by 0.4 eV per atom on average, and a compound carries its elements' errors in proportion.", "In our tests the cohesive energies of Th to Cm missed by up to 1 eV per atom.", "The density takes Pu's mass number as 244.", "A label such as Pu1 counts that element's sites, in the structure's order.", "The formation energy is relative to bcc Rb, hcp Y (ferromagnetic in r²SCAN, unlike the real metal; the moments lower that metal by about 40 meV per Y atom), distorted δ-Pu (not its usual form, antiferromagnetic in r²SCAN, unlike the real metal) and O₂ molecules.", "Our list of phases has no other structure of this formula, so none was compared.", "A partly filled 5f shell has several states in r²SCAN, and a calculation can end in one that is up to 0.1 eV per atom above the lowest, with another gap and another ranking of the magnetic orders. An order of the 5f electrons can distort a crystal far more here than it really does: in our tests it strained a cubic one by 3.5%.", "The moments on plutonium are the spins alone, without the orbital moment, which opposes the spin and is usually as large or larger. The real moments on plutonium, and their order, may be quite different, or they may vanish.", "Plutonium has no stable isotope, so this crystal is radioactive.", "Its two gaps alone don't show whether spin–orbit coupling has inverted the bands.", "With spin–orbit coupling a gap in r²SCAN is usually too narrow, unless the bands are inverted, so it needn't be nearer the real one than the gap without.", "r²SCAN can choose the wrong magnetic order, or give one to a crystal that really has none."], "caution": "Some of these results are doubtful; see the notes after them.", "values": {"formation_energy_eV_per_atom": -2.739, "energy_above_hull_meV_per_atom": 38, "cohesive_energy_eV_per_atom": 5.29, "band_gap_eV": 0.67, "density_g_per_cm3": 7.07, "volume_Å3_per_atom": 15.91, "magnetic_order": "ferrimagnetic", "kind_of_order_is_decided_in_this_method": true, "net_moment_μB_per_formula_unit": 5.0, "formation_energy_with_spin_orbit_eV_per_atom": -2.801, "band_gap_with_spin_orbit_eV": 0.22, "dimensions_of_bonding": 3, "is_polar": false, "nearest_neighbours_Å": {"Pu–O": 2.0, "Y–O": 2.26, "Rb–O": 3.04}, "neighbours": {"Rb": "12 O at 3.04 Å [RbO₁₂ cuboctahedron]", "Y": "6 O (2 at 2.26 and 4 at 2.31 Å) [YO₆ octahedron]", "Pu1": "6 O (4 at 2.00 and 2 at 2.03 Å) [PuO₆ octahedron]", "Pu2": "6 O (2 at 2.00, 2 at 2.15 and 2 at 2.30 Å) [PuO₆ octahedron, uneven bonds]", "O1": "2 Pu at 2.15 Å (180° apart) and 4 Rb at 3.04 Å", "O2 and O3": "1 Pu at 2.00 to 2.03 Å, 1 Y at 2.26 to 2.31 Å and 4 Rb at 3.04 Å", "O4": "2 Pu at 2.00 and 2.30 Å (180° apart) and 4 Rb at 3.04 Å"}, "shortest_distances_of_other_pairs_Å": {"Rb–Y": 3.72, "Rb–Pu": 3.72}, "lowest_mixture_of_other_formulas": [{"formula": "Rb2PuO4", "space_group": "I4/mmm", "share_of_atoms": 0.7, "formation_energy_eV_per_atom": -2.46, "structure_is_from": "the Materials Project"}, {"formula": "YPuO4", "space_group": "R-3m", "share_of_atoms": 0.3, "formation_energy_eV_per_atom": -3.519, "structure_is_from": "OQMD"}], "energy_above_that_mixture_meV_per_atom": 38}, "structure": {"cell": {"a": 8.605, "c": 8.596}, "sites": [["Rb", "8f", 0.25, 0.25, 0.25], ["Y", "2a", 0, 0, 0], ["Pu", "2b", 0, 0, 0.5], ["Pu", "4c", 0, 0.5, 0], ["O", "4d", 0, 0.5, 0.25], ["O", "4e", 0, 0, 0.2634], ["O", "8i", 0.268, 0, 0], ["O", "8j", 0.2676, 0.5, 0]], "relaxed_in": "r²SCAN", "before_relaxation": {"source": "a calculated one from the Alexandria database", "space_group": "Im-3m", "cell": {"a": 8.645}, "sites": [["Rb", "8c", 0.25, 0.25, 0.25], ["Y", "2a", 0, 0, 0], ["Pu", "6b", 0, 0.5, 0.5], ["O", "12d", 0.25, 0, 0.5], ["O", "12e", 0.2667, 0, 0]]}}, "notes_on_the_results": {"notes": ["The crystal's relaxation began in space group Im-3m with 20 atoms in the primitive cell, and didn't keep that symmetry.", "Through its 6 O, Y shares corners with 6 Pu. Through its 6 O, each Pu shares corners with 2 Y and 4 Pu (Pu–O–Pu 180°). That count leaves out Rb.", "The starting structure's symmetry leaves electrons in a partly filled degenerate level, so strains that split it were tried too, and led to this state.", "Spin–orbit coupling, which the search of orders leaves out, splits an f shell's levels by itself, so the real crystal may gain nothing by distorting.", "Whether the band gap is direct is left open, since the calculated cell is nearly 4 copies of a smaller one, whose bands it folds together. r²SCAN puts the filled 5f levels of plutonium too high and the empty ones too low, so the real gap may be much wider than r²SCAN's, as it was by 1.5 to 2 eV in our tests of three dioxides."]}, "run_times": {"relaxation_and_ground_state": ["The learned potential PET-OMat, first guess at the structure, which DFT may not use (20 atoms): 11 s on 4 vCPUs (AMD EPYC).", "r²SCAN single point, 19 runs: from 15 s (20 atoms, 4×4×4 k-mesh, light settings) to 6.3 min (20 atoms, 32 k-points, spin-polarised, light settings) on 4 vCPUs (Intel Xeon), summing to 23 min.", "r²SCAN single point, 23 runs (spin-polarised): from 12 s (20 atoms, 3×3×3 k-mesh) to 3.1 min (40 atoms, 75 k-points) on 16 vCPUs (Intel Xeon), summing to 23 min.", "r²SCAN relaxation, 6 runs (spin-polarised): from 33 s (20 atoms, 5×5×5 k-mesh, 4 steps) to 11 min (40 atoms, 32 k-points, 9 steps) on 16 vCPUs (Intel Xeon), summing to 22 min.", "r²SCAN single point with band energies, 2 runs (20 atoms, 108 k-points, spin-polarised): 36 s (bands at 26 k-points) and 63 s (bands at 62 k-points) on 16 vCPUs (Intel Xeon).", "r²SCAN single point with band energies (20 atoms, 32 k-points, bands at 11 k-points, spin-polarised): 60 s on 4 vCPUs (Intel Xeon).", "r²SCAN+SOC single point with band energies, 2 runs (20 atoms, 32 k-points): 2.5 min (bands at 11 k-points) and 9.4 min (with a search for the band edges over many further k-points) on 16 vCPUs (Intel Xeon).", "Together these used 17 vCPU-hours."]}}